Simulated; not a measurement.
{"material": "amorphous Si₇₂C₂₈ at 2.301 g/cm³", "nominal_atomic_percent": {"C": 28.0, "Si": 72.0}, "how_its_cells_were_made": "Learned potentials (NEPs) cooled 6 melts of about 100 atoms (starting temperature 2900 to 3200 K) at 6.5 to 27 K/ps, at the stated density. Of several coolings of each, the amorphous one of lowest energy was annealed by the learned potential PET-MAD. The amorphous ones were 5 from the NEP fitted to PBEsol. VASP, in r²SCAN+rVV10 without spin, then relaxed each glass's atoms at 0 K. Springs hindered gas molecules from forming while it was hot. The density is an input. So fast a quench leaves far more dangling bonds than a real film has, and the composition may really crystallise or unmix.", "remarks": ["Some of these results are doubtful; see the notes after them."], "cell": "Number 5 of 5. One cell's values scatter about the glass's.", "atoms_in_the_cell": {"C": 28, "Si": 72}, "structure": {"method": "A learned potential's quench, last relaxed in r²SCAN+rVV10 by our DFT code.", "cubic_cell_side_angstrom": 11.939, "positions_angstrom": {"C": [[8.58, 5.22, 6.71], [1.52, 0.75, 11.43], [4.4, 5.1, 0.53], [11.35, 9.86, 3.78], [7.21, 10.04, 7.96], [4.45, 9.85, 1.8], [11.68, 7.47, 1.69], [0.16, 10.3, 10.23], [2.65, 0.64, 2.45], [11.48, 0.69, 2.16], [5.25, 2.77, 10.05], [3.46, 2.88, 0.72], [1.35, 10.13, 1.27], [4.63, 8.33, 8.02], [4.66, 0.28, 0.05], [9.94, 8.29, 7.07], [3.11, 9.83, 10.74], [5.86, 9.54, 10.67], [2.53, 10.26, 4.37], [1.31, 7.17, 4.27], [9.2, 9.95, 9.83], [10.18, 10.17, 0.83], [9.87, 6.96, 4.19], [7.18, 7.92, 5.8], [7.26, 0.37, 10.17], [9.66, 11.19, 6.46], [4.76, 11.62, 8.67], [10.2, 0.81, 11.2]], "Si": [[4.25, 3.41, 4.28], [0.8, 10.43, 8.42], [8.57, 7.58, 2.88], [2.99, 11.85, 7.96], [9.86, 4.02, 5.83], [1.64, 5.43, 3.23], [8.01, 1.43, 8.72], [2.33, 8.05, 10.71], [11.72, 1.42, 0.33], [11.92, 1.55, 8.12], [10.05, 5.12, 3.63], [4.47, 9.83, 9.33], [5.28, 6.63, 1.04], [1.63, 4.61, 6.69], [1.02, 1.06, 3.36], [10.42, 10.86, 10.95], [7.74, 7.05, 9.42], [5.7, 0.71, 1.76], [1.49, 8.21, 1.09], [11.52, 11.57, 6.76], [3.0, 1.13, 0.65], [4.57, 10.31, 11.91], [7.13, 2.53, 1.13], [6.59, 8.33, 7.62], [2.78, 10.72, 2.47], [6.02, 11.3, 7.13], [11.68, 5.52, 1.85], [8.14, 0.56, 6.5], [1.87, 3.45, 4.57], [8.48, 4.99, 8.67], [8.97, 7.09, 5.97], [5.91, 7.61, 10.86], [7.35, 10.43, 9.83], [11.58, 3.78, 7.52], [11.72, 8.22, 7.4], [5.89, 6.57, 5.29], [6.64, 3.36, 8.72], [4.07, 6.93, 9.32], [8.68, 2.2, 4.72], [9.59, 8.17, 10.43], [0.12, 4.03, 11.85], [0.76, 10.96, 4.69], [3.46, 3.32, 9.54], [3.8, 11.41, 5.42], [11.59, 10.67, 1.99], [9.7, 0.59, 3.1], [3.64, 4.25, 2.09], [5.16, 3.42, 11.94], [6.71, 6.03, 2.97], [10.04, 8.26, 0.94], [1.56, 10.79, 11.37], [0.09, 8.4, 9.84], [7.91, 3.88, 3.05], [10.15, 1.8, 9.6], [4.15, 1.16, 3.54], [6.29, 10.46, 2.49], [9.69, 10.59, 4.57], [3.72, 4.94, 7.88], [9.11, 9.84, 7.78], [10.61, 4.12, 9.71], [8.54, 11.08, 1.44], [2.85, 8.39, 4.33], [3.85, 7.61, 6.35], [1.89, 1.43, 9.56], [7.59, 9.24, 4.28], [3.75, 8.08, 2.13], [8.31, 0.84, 11.74], [2.73, 4.26, 11.59], [11.55, 7.9, 3.62], [5.41, 0.83, 10.25], [1.45, 6.88, 6.17], [6.64, 4.65, 6.58]]}}, "density": {"method": "It's an input.", "g_per_cm3": 2.3}, "pressure": {"method": "The static pressure at that density, in r²SCAN+rVV10 by our DFT code.", "known_error": "It was within 1.5 GPa of VASP's in 19 films. It depends on the quench, and isn't a prediction of a deposited film's stress.", "gpa": -9.5}, "thermal_conductivity": {"method": "Calculated by the harmonic theory of Allen and Feldman, in r²SCAN+rVV10 without spin, by our plane-wave PAW DFT code. That relaxed the cell's atoms again at its volume, to 0.003 eV/Å, and found its force constants by perturbation theory, at 500 eV and the k-point (¼, ¼, ¼). They were interpolated to 4×4×4 wavevectors. The long-ranged forces of the Born charges are left out in this cell, where the filled and empty levels at that k-point, which may be a defect's, lie within 0.5 eV, and the levels there are smeared by 0.05 eV. A mode's diffusivity sums its couplings to the others by the heat flux, and we gave that sum's delta function a Gaussian's standard deviation of 1.2 meV, which is four spacings of the lower half of the modes. The modes have Bose–Einstein statistics, and the structure is frozen at every temperature. Anharmonicity, the long free paths of sound waves, any electrons' heat and a film's interfaces are left out.", "known_error": "It failed its check, and can read far too low. For 17 films of silicon nitride, silicon and carbon at room temperature, it gave a median 0.7 of the measured value, and 0.4 to 1.0 for eight in ten. It told them apart no better than one constant does. Hydrogenated silicon came out at a third of the measured value, and a bulk diamond-like carbon at under a tenth. Three carbon films read 0.8 to 1.5 at room temperature, and 0.4 to 0.9 at 100 K.", "cautions": ["Some of these results are doubtful; see the notes after them."], "at_300_k_w_per_m_k": 0.761, "along_x_y_and_z_at_300_k_w_per_m_k": [0.846, 0.638, 0.799], "by_temperature_w_per_m_k": {"100 K": 0.399, "150 K": 0.563, "200 K": 0.662, "250 K": 0.723, "300 K": 0.761, "400 K": 0.805, "500 K": 0.827, "600 K": 0.84}, "notes_on_the_results": {"cautions": ["In this cell, halving or doubling the Gaussian changes the value at 100 K by 18%."]}}, "notes_on_the_results": {"remarks": ["1 of the 6 melts ended with crystallites or stacked layers, and is left out.", "The cells that count have small voids, as 2% of their volume lies over 2.5 Å from any atom."]}, "run_times": ["r²SCAN+rVV10 relaxation, perturbation theory and Allen–Feldman sums in our DFT code (100 atoms): 586 s on 16 vCPUs (AMD EPYC)."]}